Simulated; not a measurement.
{"formula": "V5Fe6Ni", "space_group": "Immm", "property": "plasma frequency and Fermi velocity", "method": {"name": "r²SCAN", "program": "The DFT code and BoltzTraP2 26.3.1", "known_error": "In our tests on 28 metals, its plasma frequencies missed the measured ones by 13% in the median and were mostly too high, most of all in the magnets Fe and FeSn, at 1.7 and 2.6 times the measured."}, "notes": ["BoltzTraP2 interpolated the bands from 1634 irreducible k-points. The sums over the Fermi surface are at 300 K, without spin–orbit coupling. The plasma frequency is Drude's, unscreened. All electrons are taken to have one mean free path λ, which isn't calculated. Correlations that make electrons heavier are left out.", "These are the figures of the magnetic order that is given, and can change much with that order.", "The remaining notes are on the crystal's structure and ground state.", "r²SCAN puts the magnetic metals Cr, Fe and Co too low in energy beside many of their compounds, so one that has been made can seem unstable, most of all where that element is among its competing phases.", "r²SCAN can give a metal moments that are too large, or that the real one lacks, and can choose the wrong order."], "structure": {"cell": {"a": 4.112, "b": 5.852, "c": 12.392}, "sites": [["V", "2a", 0, 0, 0], ["V", "4i", 0, 0, 0.3408], ["V", "4j", 0.5, 0, 0.1686], ["Fe", "4h", 0, 0.2565, 0.5], ["Fe", "8l", 0, 0.2479, 0.1681], ["Ni", "2d", 0.5, 0, 0.5]], "relaxed_in": "r²SCAN", "starting_structure": "a calculated one from the Alexandria database"}, "values": {"plasma_frequency_eV": 3.11, "rms_fermi_velocity_1e5_m_per_s": 2.27, "resistivity_times_mean_free_path_1e-16_ohm_m2": 13.4, "lowest_plasma_frequency_eV": 2.76, "highest_plasma_frequency_eV": 3.42, "resistivity_times_mean_free_path_along_best_axis_1e-16_ohm_m2": 10.7, "resistivity_times_mean_free_path_along_worst_axis_1e-16_ohm_m2": 18.0, "spin_polarisation_of_current_percent": 32}, "ground_state": {"method": "r²SCAN", "program": "dft", "energy_above_hull_meV_per_atom": 100, "magnetic_order": "ferrimagnetic"}, "notes_on_the_results": {"notes": ["The plasma frequency is 3.42 eV along b, 3.13 along a and 2.76 along c, with a root mean square of 3.11.", "The resistivity times λ is 10.7 × 10⁻¹⁶ Ω m² along b, 13.3 along a and 18.0 along c, with a harmonic mean of 13.4.", "The mean plasma frequency is 2.53 eV for the majority spin and 1.82 eV for the minority spin, which add in squares. In these sums the two spins have 0.35 and 0.55 states per eV and atom, with root-mean-square velocities of 2.94 and 1.70 × 10⁵ m/s. With one relaxation time, the current's spin polarisation is 32%, in favour of the majority spin."]}, "run_times": {"this_property": ["r²SCAN single point with band energies, 11 runs (12 atoms, 576 k-points, spin-polarised): from 25 s (bands at 93 k-points) to 53 s (bands at 408 k-points) on 16 vCPUs (AMD EPYC), summing to 7.5 min.", "BoltzTraP2, band interpolation and Boltzmann transport, 4 runs (12 atoms, 22 bands): from 7 s (93 irreducible k-points) to 24 s (1,634 irreducible k-points) on 4 vCPUs (AMD EPYC), summing to 48 s.", "Together these used 2.0 vCPU-hours."]}}